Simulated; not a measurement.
{"formula": "Ca4AlTi3Si4O19F", "space_group": "P-1", "property": "electric field gradients and quadrupole couplings", "method": {"name": "r²SCAN", "program": "dft", "known_error": "In our tests on 74 crystals, 83 quadrupole couplings of various elements lay typically 10% from the measured ones, and within 25% four times in five, though small ones can be far off."}, "notes": ["The gradients are for atoms at rest. Vzz is the tensor's principal value of largest size. A coupling is the size of eQVzz/h, for the isotope's tabulated quadrupole moment Q (Stone, IAEA, INDC(NDS)-0833, 2021). A site's number counts its element's sites in the structure's order.", "The remaining notes are on the crystal's structure and ground state.", "In a wide-gap oxide of Ti, V, Nb, Ta, Mo or W, the gap in r²SCAN is typically 0 to 15% below the measured edge of absorption, by our tests."], "caution": "Some of these results are doubtful; see the notes after them.", "structure": {"cell": {"a": 5.418, "b": 7.016, "c": 19.793, "alpha": 89.07, "beta": 83.59, "gamma": 75.81}, "sites": [["Ca", "2i", 0.0874, 0.3293, 0.417], ["Ca", "2i", 0.1623, 0.4204, 0.8355], ["Ca", "2i", 0.3364, 0.0828, 0.6692], ["Ca", "2i", 0.4194, 0.1641, 0.0815], ["Al", "1a", 0, 0, 0], ["Al", "1c", 0, 0.5, 0], ["Ti", "1f", 0.5, 0, 0.5], ["Ti", "1h", 0.5, 0.5, 0.5], ["Ti", "2i", 0.2509, 0.2472, 0.2483], ["Ti", "2i", 0.2512, 0.7468, 0.2473], ["Si", "2i", 0.1019, 0.8289, 0.4193], ["Si", "2i", 0.1439, 0.9249, 0.8338], ["Si", "2i", 0.3508, 0.5818, 0.6717], ["Si", "2i", 0.3965, 0.6689, 0.0754], ["O", "2i", 0.0652, 0.2077, 0.1681], ["O", "2i", 0.0662, 0.7278, 0.6892], ["O", "2i", 0.0913, 0.1088, 0.7811], ["O", "2i", 0.0951, 0.7438, 0.3434], ["O", "2i", 0.1494, 0.0043, 0.9104], ["O", "2i", 0.158, 0.6448, 0.4718], ["O", "2i", 0.1611, 0.514, 0.2306], ["O", "2i", 0.1827, 0.0254, 0.563], ["O", "2i", 0.1861, 0.5358, 0.0736], ["O", "2i", 0.3097, 0.4631, 0.9423], ["O", "2i", 0.3122, 0.9608, 0.4206], ["O", "2i", 0.3278, 0.8617, 0.026], ["O", "2i", 0.3407, 0.9791, 0.265], ["O", "2i", 0.3445, 0.4968, 0.5958], ["O", "2i", 0.4025, 0.7497, 0.1523], ["O", "2i", 0.4068, 0.3978, 0.7241], ["O", "2i", 0.41, 0.2678, 0.4827], ["O", "2i", 0.4295, 0.7799, 0.8154], ["O", "2i", 0.4392, 0.2861, 0.3271], ["F", "2i", 0.0797, 0.2337, 0.018]], "relaxed_in": "r²SCAN", "starting_structure": "a calculated one from the Materials Project"}, "values": {"sites": {"Ca1": {"Vzz_1e21_V_per_m2": 5.32, "asymmetry": 0.56, "isotope": "43Ca", "quadrupole_coupling_size_MHz": 5.25, "highest_NQR_line_MHz": 1.09}, "Ca2": {"Vzz_1e21_V_per_m2": 5.59, "asymmetry": 0.54, "isotope": "43Ca", "quadrupole_coupling_size_MHz": 5.51, "highest_NQR_line_MHz": 1.15}, "Ca3": {"Vzz_1e21_V_per_m2": 5.33, "asymmetry": 0.57, "isotope": "43Ca", "quadrupole_coupling_size_MHz": 5.26, "highest_NQR_line_MHz": 1.09}, "Ca4": {"Vzz_1e21_V_per_m2": 5.1, "asymmetry": 0.15, "isotope": "43Ca", "quadrupole_coupling_size_MHz": 5.03, "highest_NQR_line_MHz": 1.08}, "Al1": {"Vzz_1e21_V_per_m2": 2.4, "asymmetry": 0.62, "Vzz_axis": "towards a neighbouring F", "isotope": "27Al", "quadrupole_coupling_size_MHz": 8.5, "highest_NQR_line_MHz": 2.4}, "Al2": {"Vzz_1e21_V_per_m2": 2.44, "asymmetry": 0.45, "Vzz_axis": "towards a neighbouring F", "isotope": "27Al", "quadrupole_coupling_size_MHz": 8.65, "highest_NQR_line_MHz": 2.5}, "Ti1": {"Vzz_1e21_V_per_m2": -9.0, "asymmetry": 0.35, "isotope": "49Ti", "quadrupole_coupling_size_MHz": 53.7, "highest_NQR_line_MHz": 11.4}, "Ti2": {"Vzz_1e21_V_per_m2": -9.14, "asymmetry": 0.26, "isotope": "49Ti", "quadrupole_coupling_size_MHz": 54.6, "highest_NQR_line_MHz": 11.6}, "Ti3": {"Vzz_1e21_V_per_m2": -9.38, "asymmetry": 0.29, "isotope": "49Ti", "quadrupole_coupling_size_MHz": 56.0, "highest_NQR_line_MHz": 11.9}, "Ti4": {"Vzz_1e21_V_per_m2": -8.83, "asymmetry": 0.36, "isotope": "49Ti", "quadrupole_coupling_size_MHz": 52.7, "highest_NQR_line_MHz": 11.2}, "Si1": {"Vzz_1e21_V_per_m2": 0.69, "asymmetry": 1.0}, "Si2": {"Vzz_1e21_V_per_m2": -0.64, "asymmetry": 0.81}, "Si3": {"Vzz_1e21_V_per_m2": 0.72, "asymmetry": 0.91}, "Si4": {"Vzz_1e21_V_per_m2": -1.01, "asymmetry": 0.8}, "O1": {"Vzz_1e21_V_per_m2": 4.85, "asymmetry": 0.21, "isotope": "17O", "quadrupole_coupling_size_MHz": 3.0, "highest_NQR_line_MHz": 0.892}, "O2": {"Vzz_1e21_V_per_m2": 4.88, "asymmetry": 0.3, "isotope": "17O", "quadrupole_coupling_size_MHz": 3.02, "highest_NQR_line_MHz": 0.89}, "O3": {"Vzz_1e21_V_per_m2": 4.99, "asymmetry": 0.14, "isotope": "17O", "quadrupole_coupling_size_MHz": 3.09, "highest_NQR_line_MHz": 0.922}, "O4": {"Vzz_1e21_V_per_m2": 5.1, "asymmetry": 0.26, "isotope": "17O", "quadrupole_coupling_size_MHz": 3.16, "highest_NQR_line_MHz": 0.936}, "O5": {"Vzz_1e21_V_per_m2": 6.2, "asymmetry": 0.24, "isotope": "17O", "quadrupole_coupling_size_MHz": 3.84, "highest_NQR_line_MHz": 1.14}, "O6": {"Vzz_1e21_V_per_m2": 4.98, "asymmetry": 0.18, "isotope": "17O", "quadrupole_coupling_size_MHz": 3.08, "highest_NQR_line_MHz": 0.918}, "O7": {"Vzz_1e21_V_per_m2": -0.71, "asymmetry": 0.31, "isotope": "17O", "quadrupole_coupling_size_MHz": 0.44, "highest_NQR_line_MHz": 0.13}, "O8": {"Vzz_1e21_V_per_m2": 4.86, "asymmetry": 0.28, "isotope": "17O", "quadrupole_coupling_size_MHz": 3.01, "highest_NQR_line_MHz": 0.888}, "O9": {"Vzz_1e21_V_per_m2": 6.19, "asymmetry": 0.2, "isotope": "17O", "quadrupole_coupling_size_MHz": 3.83, "highest_NQR_line_MHz": 1.14}, "O10": {"Vzz_1e21_V_per_m2": 6.79, "asymmetry": 0.26, "isotope": "17O", "quadrupole_coupling_size_MHz": 4.2, "highest_NQR_line_MHz": 1.24}, "O11": {"Vzz_1e21_V_per_m2": 4.9, "asymmetry": 0.21, "isotope": "17O", "quadrupole_coupling_size_MHz": 3.03, "highest_NQR_line_MHz": 0.902}, "O12": {"Vzz_1e21_V_per_m2": 5.9, "asymmetry": 0.21, "isotope": "17O", "quadrupole_coupling_size_MHz": 3.65, "highest_NQR_line_MHz": 1.09}, "O13": {"Vzz_1e21_V_per_m2": -0.76, "asymmetry": 0.15, "isotope": "17O", "quadrupole_coupling_size_MHz": 0.473, "highest_NQR_line_MHz": 0.141}, "O14": {"Vzz_1e21_V_per_m2": 5.12, "asymmetry": 0.27, "isotope": "17O", "quadrupole_coupling_size_MHz": 3.17, "highest_NQR_line_MHz": 0.937}, "O15": {"Vzz_1e21_V_per_m2": 5.08, "asymmetry": 0.22, "isotope": "17O", "quadrupole_coupling_size_MHz": 3.14, "highest_NQR_line_MHz": 0.934}, "O16": {"Vzz_1e21_V_per_m2": 5.0, "asymmetry": 0.17, "isotope": "17O", "quadrupole_coupling_size_MHz": 3.09, "highest_NQR_line_MHz": 0.923}, "O17": {"Vzz_1e21_V_per_m2": -0.74, "asymmetry": 0.22, "isotope": "17O", "quadrupole_coupling_size_MHz": 0.457, "highest_NQR_line_MHz": 0.136}, "O18": {"Vzz_1e21_V_per_m2": 4.94, "asymmetry": 0.22, "isotope": "17O", "quadrupole_coupling_size_MHz": 3.06, "highest_NQR_line_MHz": 0.908}, "O19": {"Vzz_1e21_V_per_m2": 4.89, "asymmetry": 0.22, "isotope": "17O", "quadrupole_coupling_size_MHz": 3.02, "highest_NQR_line_MHz": 0.898}, "F": {"Vzz_1e21_V_per_m2": 8.98, "asymmetry": 0.57}}}, "ground_state": {"method": "r²SCAN", "program": "dft", "energy_above_hull_meV_per_atom": 3, "magnetic_order": "none"}, "notes_on_the_results": {"notes": ["By Löwdin's projections, Al1's p orbital along the axis of Vzz holds 0.36 electrons, and the two across it 0.43 each on average; Al2's p orbital along the axis of Vzz holds 0.36 electrons, and the two across it 0.43 each on average. These counts move charge from anions to cations, so they compare only between sites with like neighbours, and to about 0.03 electron. In our tests an imbalance of under 0.2 electron followed the gradient poorly.", "Where the asymmetry is near 1, Vzz's sign and axis say little."]}, "run_times": {"this_property": ["r²SCAN single point with electric field gradients (64 atoms, 60 k-points): 62 s on 16 vCPUs (AMD EPYC).", "r²SCAN single point (64 atoms, 60 k-points): 75 s on 16 vCPUs (AMD EPYC).", "Together these used 37 vCPU-minutes."]}}